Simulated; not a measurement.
{"formula": "K3TaPo4", "space_group": "I-43m", "property": "refractive index and optical absorption", "method": {"name": "r²SCAN with spin–orbit coupling, by independent particles, with the shift that would give HSE06's gap without the coupling, and without excitons, local fields or phonons", "program": "dft", "known_error": "In our tests it missed 15 measured gaps of compounds of Tl, Pb or Bi by 0.4 eV on average, mostly too low, and eight refractive indices were 4% too high."}, "notes": ["Each transition is smeared by 0.1 eV, which limits how well an onset is placed.", "The remaining notes are on the crystal's structure and ground state.", "One compound that might be among its lowest competing phases, Ta₂₁Po₁₃ (structure by analogy, space group P6mm, with 136 atoms in its primitive cell), went uncalculated, so the energy above the hull may be too low.", "Nearly all the compounds of Po from which the hull is built are copies of like elements' compounds, so a missing competing phase is likelier than usual.", "The ground state's two gaps alone don't show whether spin–orbit coupling has inverted the bands.", "Without spin–orbit coupling, the gap in r²SCAN+rVV10 of a compound of Pb, Bi or Po can be far wider than the real one, as it is in PbTe and Bi₂Te₃.", "With spin–orbit coupling a gap in r²SCAN+rVV10 is usually too narrow, unless the bands are inverted, so it needn't be nearer the real one than the gap without."], "caution": "Some of these results are doubtful; see the notes after them.", "values": {"refractive_index_at_long_wavelengths": 2.67, "electronic_permittivity": 7.1, "refractive_index_at_589_nm": 2.9, "abbe_number": null, "onset_of_direct_absorption_at_1_per_μm_eV": 1.07, "onset_above_band_gap_eV": 0.0, "onset_of_direct_absorption_at_10_per_μm_eV": 1.87, "direct_absorption_at_589_nm_per_μm": 16, "efficiency_of_an_ideal_solar_cell_0.5_μm_thick_by_direct_absorption_percent": 31.7}, "structure": {"cell": {"a": 8.615}, "sites": [["K", "6b", 0, 0.5, 0.5], ["Ta", "2a", 0, 0, 0], ["Po", "8c", 0.1819, 0.1819, 0.1819]], "relaxed_in": "r²SCAN+rVV10", "starting_structure": "a guess, made by putting other elements into another crystal's structure, with its cell estimated from like compounds, by learned potentials and a fit to DFT's volumes"}, "ground_state": {"method": "r²SCAN+rVV10", "program": "dft", "energy_above_hull_meV_per_atom": 19, "magnetic_order": "none"}, "notes_on_the_results": {"notes": ["Every transition is moved up by 0.34 eV, which without the coupling would make the least direct gap 1.54 eV, as in HSE06. The coupling narrows r²SCAN's least direct gap by 0.47 eV, to 0.73 eV, which the shift makes 1.07 eV. It narrows r²SCAN's band gap by 0.47 eV, and the same change turns the 1.54 eV in HSE06 into 1.07 eV.", "Up to 8 eV, the mean ε₂, smoothed by 0.1 eV, has peaks of 6.8 at 3.1 eV, 6.4 at 3.8 eV, 5.7 at 5.6 eV and 6.9 at 6.3 eV.", "Light of 589 nm lies above the direct gap, so the index there is the real part of a complex one, which we haven't tested and which can change fast with the wavelength. The index doesn't rise from 656 nm to 486, where it is 2.97 and 2.84, so it has no Abbe number.", "Sunlight (AM1.5G) offers 44.9 mA/cm² above the band gap of 1.07 eV, of which a film 500 nm thick on a mirror, with no reflection at its front, absorbs 44.2. With only the radiative loss of a perfect absorber with that gap, a film's efficiency would be 31.7%.", "Without the coupling, by the same functional and shift, absorption would reach 1 per μm at 1.54 eV, which is at its band gap of 1.54 eV; at 589 nm the absorption would be 11 per μm and the index 3.09; a film's efficiency would be 31.1%."]}, "run_times": {"this_property": ["r²SCAN single point, 2 runs (8 atoms): 8 s (3×3×3 k-mesh) and 23 s (5×5×5 k-mesh) on 4 vCPUs (Intel Xeon).", "r²SCAN single point with band energies, 2 runs (8 atoms, 3×3×3 k-mesh): 17 s (bands at 2 k-points) and 44 s (bands at 20 k-points) on 4 vCPUs (Intel Xeon).", "HSE06 single point (8 atoms, 4×4×4 k-mesh): 28 s on 16 vCPUs (AMD EPYC).", "r²SCAN+SOC single point with band energies (8 atoms, 3×3×3 k-mesh, with a search for the band edges over many further k-points): 2.7 min on 16 vCPUs (Intel Xeon).", "r²SCAN+SOC single point with independent-particle optics (8 atoms, 5×5×5 k-mesh, 25×25×25 k-mesh for the optics, 118 empty bands): 52 min on 32 vCPUs (Intel Xeon).", "r²SCAN single point with independent-particle optics (8 atoms, 5×5×5 k-mesh, 25×25×25 k-mesh for the optics, 59 empty bands): 11 min on 16 vCPUs (Intel Xeon).", "r²SCAN single point with independent-particle optics (8 atoms, 4×4×4 k-mesh, 59 empty bands, k·p interpolation between the k-points): 3.3 min on 4 vCPUs (Intel Xeon).", "Together these used 32 vCPU-hours."]}}